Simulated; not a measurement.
{"formula": "NdRh2B2C", "space_group": "I4/mmm", "property": "electric field gradients and quadrupole couplings", "method": {"name": "r²SCAN", "program": "our DFT code", "known_error": "In our tests on 74 crystals, 83 quadrupole couplings of various elements lay typically 10% from the measured ones, and within 25% four times in five, though small ones can be far off."}, "notes": ["The gradients are for atoms at rest. Vzz is the tensor's principal value of largest size. A coupling is the size of eQVzz/h, for the isotope's tabulated quadrupole moment Q (Stone, IAEA, INDC(NDS)-0833, 2021).", "In our tests on five metals of lanthanides with 4f in the core, each relaxed in both codes, our DFT code's and VASP's gradients at atoms other than the lanthanide and Pt differed by up to a quarter, and small ones and their asymmetries by more.", "Any hyperfine field from the 4f moments of Nd is left out.", "The remaining notes are on the crystal's structure and ground state.", "Nd is calculated as trivalent, with its 4f electrons held in the core, so their moment and levels are left out. Its PAW file is pslibrary's, regenerated with an added f projector that was set by agreement with VASP."], "caution": "Some of these results are doubtful; see the notes after them.", "structure": {"cell": {"a": 3.842, "c": 10.289}, "sites": [["Nd", "2a", 0, 0, 0], ["Rh", "4d", 0, 0.5, 0.25], ["B", "4e", 0, 0, 0.3543], ["C", "2b", 0, 0, 0.5]], "relaxed_in": "r²SCAN", "starting_structure": "a calculated one from the Materials Project"}, "values": {"sites": {"Nd": {"Vzz_1e21_V_per_m2": null}, "Rh": {"Vzz_1e21_V_per_m2": 12.7, "asymmetry": 0.0}, "B": {"Vzz_1e21_V_per_m2": -1.49, "asymmetry": 0.0, "Vzz_axis": "along c (towards a neighbouring C)", "isotope": "11B", "quadrupole_coupling_size_MHz": 1.46, "highest_NQR_line_MHz": 0.731}, "C": {"Vzz_1e21_V_per_m2": -2.77, "asymmetry": 0.0}}}, "ground_state": {"method": "r²SCAN", "program": "our DFT code", "energy_above_hull_meV_per_atom": 0, "magnetic_order_without_4f_moments": "none"}, "notes_on_the_results": {"notes": ["In 10²¹ V/m², Vzz comes out as +1.8 (asymmetry 0.00) at Nd. That isn't given as a value, since the 4f electrons are frozen as a round shell, which leaves out their own gradient.", "By Löwdin's projections, B's p orbital along the axis of Vzz holds 0.93 electrons, and the two across it 0.80 each on average. These counts move charge from anions to cations, so they compare only between sites with like neighbours, and to about 0.03 electron. In our tests an imbalance of under 0.2 electron followed the gradient poorly.", "At Rh and C, a coarser mesh of k-points may change the gradient by up to a quarter, or by 0.04 × 10²¹ V/m² where it is small."]}, "run_times": {"this_property": ["Our DFT code, r²SCAN single point with electric field gradients (6 atoms, 5,400 k-points): 9 s on 16 vCPUs (AMD EPYC).", "Our DFT code, r²SCAN single point with electric field gradients (6 atoms, 3,087 k-points): 14 s on 4 vCPUs (AMD EPYC).", "Our DFT code, r²SCAN single point (6 atoms, 1,125 k-points): 10 s on 4 vCPUs (AMD EPYC).", "Together these used 4.0 vCPU-minutes."]}}